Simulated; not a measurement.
{"formula": "CaLa2Te4", "space_group": "P2/m", "property": "relaxed structure and formation energy", "method": {"name": "r²SCAN+rVV10", "program": "dft"}, "notes": ["A learned potential took the relaxation's first steps, and DFT finished it. No distortion of lower symmetry was looked for, except any that an order of spins or orbitals brings, so the crystal may be unstable against one.", "The values with spin–orbit coupling rest on a further run, with no atom moved. All the others leave it out.", "The hull is built from a list of measured and predicted phases of these elements, in the same method. Most of those were relaxed by a learned potential and then loosely by DFT, which in a few left the potential's cell as it was.", "A label such as La1 counts that element's sites, in the structure's order.", "The formation energy is relative to fcc Ca, double hcp La and trigonal Te.", "Without spin–orbit coupling, a narrow gap in r²SCAN+rVV10 of a compound of Sb, Te, Hg or Tl can be too wide as well as too narrow.", "With spin–orbit coupling a gap in r²SCAN+rVV10 is usually too narrow, so it needn't be nearer the real one than the gap without."], "values": {"formation_energy_eV_per_atom": -1.806, "energy_above_hull_meV_per_atom": 90, "cohesive_energy_eV_per_atom": 4.76, "band_gap_eV": 1.1, "gap_is_direct": true, "least_direct_gap_eV": 1.1, "density_g_per_cm3": 5.21, "volume_Å3_per_atom": 37.7, "magnetic_order": "none", "formation_energy_with_spin_orbit_eV_per_atom": -1.8, "band_gap_with_spin_orbit_eV": 0.88, "least_direct_gap_with_spin_orbit_eV": 0.88, "dimensions_of_bonding": 3, "is_polar": false, "nearest_neighbours_Å": {"Ca–Te": 3.15, "La–Te": 3.18}, "neighbours": {"Ca": "6 Te (2 at 3.15 and 4 at 3.22 Å) [CaTe₆ octahedron]", "La1": "6 Te (4 at 3.22 and 2 at 3.25 Å) [LaTe₆ octahedron]", "La2": "6 Te (2 at 3.18 and 4 at 3.24 Å) [LaTe₆ octahedron]", "Te1": "1 Ca at 3.15 Å and 3 La (1 at 3.18 and 2 at 3.22 Å)", "Te2": "2 Ca at 3.22 Å and 3 La (2 at 3.24 and 1 at 3.25 Å)"}, "lowest_mixture_of_other_formulas": [{"formula": "La2Te3", "space_group": "Pnma", "share_of_atoms": 0.714, "formation_energy_eV_per_atom": -1.885, "structure_is_by_analogy": true}, {"formula": "CaTe", "space_group": "Fm-3m", "share_of_atoms": 0.286, "formation_energy_eV_per_atom": -1.927, "structure_is_from": "the Materials Project"}], "energy_above_that_mixture_meV_per_atom": 90}, "structure": {"cell": {"a": 7.694, "b": 4.597, "c": 7.882, "beta": 108.81}, "sites": [["Ca", "1a", 0, 0, 0], ["La", "1e", 0.5, 0.5, 0], ["La", "1g", 0.5, 0, 0.5], ["Te", "2m", 0.2511, 0, 0.753], ["Te", "2n", 0.2413, 0.5, 0.2538]], "relaxed_in": "r²SCAN+rVV10", "before_relaxation": {"source": "a guess, made by putting other elements into another crystal's structure, and relaxing or resizing it with learned potentials", "space_group": "P2/m", "cell": {"a": 7.781, "b": 4.635, "c": 7.915, "beta": 108.59}, "sites": [["Ca", "1a", 0, 0, 0], ["La", "1e", 0.5, 0.5, 0], ["La", "1g", 0.5, 0, 0.5], ["Te", "2m", 0.2549, 0, 0.7566], ["Te", "2n", 0.2456, 0.5, 0.2516]]}}, "notes_on_the_results": {"notes": ["Through its 6 Te, Ca shares edges with 2 Ca and 6 La, and corners with 6 La. Through its 6 Te, La1 shares edges with 4 Ca and 6 La. Through its 6 Te, La2 shares edges with 2 Ca and 6 La, and corners with 6 Ca.", "Another structure of this formula, one from the Materials Project in space group I-42d, lies 71 meV per atom below the crystal. That structure has a formation energy of −1.878 eV per atom and 32.1 Å³ per atom, and is listed with 14 atoms in its primitive cell. On its own mesh of k-points, that structure's gap is 1.6 eV in r²SCAN+rVV10.", "The relaxed crystal is itself among the listed phases, one built by analogy with a form of CaY₂Te₄.", "No moments survive from a start with parallel spins.", "The band gap is direct, at Γ."], "on_the_method": {"known_error": "On compounds with a large volume per atom in our tests, it missed measured formation enthalpies by 0.06 eV per atom and volumes by 1.7% on average. Its competing phases and elements may have used any of our builds. Put on one zero, their energies agreed within 0.13 meV per atom in nine of ten, but about one magnetic run in fifty ended in another state."}}, "run_times": {"relaxation_and_ground_state": ["The learned potential PET-MAD, first guess at the structure, which DFT may not use (7 atoms): 12 s on 4 vCPUs (AMD EPYC).", "r²SCAN+rVV10 single point, 2 runs (7 atoms): 9 s (32 k-points) and 14 s (36 k-points, spin-polarised) on 4 vCPUs (AMD EPYC).", "r²SCAN+rVV10 relaxation (7 atoms, 36 k-points, 6 steps): 25 s on 4 vCPUs (AMD EPYC).", "r²SCAN+rVV10 relaxation (7 atoms, 144 k-points, 4 steps): 11 s on 16 vCPUs (AMD EPYC).", "r²SCAN+rVV10 single point with band energies (7 atoms, 36 k-points, bands at 94 k-points): 10 s on 16 vCPUs (AMD EPYC).", "r²SCAN+rVV10 single point with band energies (7 atoms, 36 k-points, bands at 5 k-points): 9 s on 4 vCPUs (AMD EPYC).", "r²SCAN+rVV10+SOC single point with band energies, 2 runs (7 atoms, 32 k-points): 10 s (bands at 12 k-points) and 11 s (with a search for the band edges over many further k-points) on 16 vCPUs (AMD EPYC).", "Together these used 16 vCPU-minutes."]}}